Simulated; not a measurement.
{"fragment": "H", "formula": "H", "covered_by": "CH3*, 12 in the cell, or 8.2 a nm²", "face": "θ-CuAl₂(001)", "about": "Part of a network of reactions for the thermal atomic layer deposition of CuAl2 on itself. The slab was cut from the crystal at rev-vdW-DF2's lattice (a = 6.044, c = 4.870 Å), and is 7.1 Å thick, with its lowest 55% of atoms held and Al outermost. In rev-vdW-DF2 it had the lowest surface energy of 29 endings of 9 low-index faces that aren't polar, each in its smallest cell, at chemical potentials midway between those of the film's equilibria with its two neighbouring solids. In rev-vdW-DF2's tests of this slab with Cl, CO and an adatom, a finer k-mesh than the energies' moved an energy of adsorption by up to 0.07 eV (5.8%), a wider cell (where the site was the same) by 0.02 eV (1.8%), and more held layers by 0.10 eV (8.0%), where the percentages are of those energies' mean size. The film is taken to be this form of the crystal, though it may grow in another, or be amorphous.", "method": "Plane-wave PAW DFT in our DFT code. rev-vdW-DF2 made the structures and vibrations, from starts that learned potentials proposed, and r²SCAN+rVV10, optB88-vdW and RPBE are single points on those structures. optB88-vdW is close kin to rev-vdW-DF2, so their agreement shows little. RPBE has no dispersion, so it binds large fragments too weakly, to the slab and to each other. A star marks what is adsorbed. Energies are electronic, with no zero-point energy unless they say so. PET-MAD ran with D3 dispersion. The slab is Al64Cu24, with its lowest 48 atoms held, in a cell of 1.46 nm² by 22.5 Å, with a dipole correction. Its k-mesh is 3×3 for structures and 3×3 for energies, which are extrapolated from a Gaussian smearing of 0.2 eV. Each energy had a search for lower electronic states. rev-vdW-DF2's also tested for a magnet, and the other methods have spin only where it found one. In a bond or a structure the slab's atoms are marked (s) and the layer's (l), and z is from the slab's highest atom under the layer alone. Atoms count as bonded within 1.22 times the sum of their covalent radii plus 0.1 Å, and hollows of different stacking aren't told apart. Wavenumbers are with the slab held still, so by the reduced mass the stretch of a bond to one of its atoms is too low, by up to about half where that atom is much the lighter. The layer is held still too, so the stretch of a heavy atom's bond to one of its light atoms can be several times too low. The layer's copies are spectators, and whatever the equation names is added to them. Every structure has that same count, which stay whole on the slab but are arranged anew, and its energy is taken against the layer alone, as its own search arranged it, which needn't be the lowest way. What is added can squeeze the spectators into the rest of a small cell, which can cost more than on a wide face at this coverage. Only a metal atom that is added, bare or in a complex, may bond to spectators, and not if one of its ligands is their like. Any other bond to one counts as another species, and so as another step. Whether such a layer would form, or last at a process's temperature, isn't tested here.", "the_layer_alone_in_rev-vdW-DF2": {"copies_by_their_bonds": {"C to 1 Al": 12}}, "known_errors": ["Against 9 binding energies of H, O and small molecules on Ru, Rh and Ir, derived from measurements, the mean absolute error was 0.33 eV (29% of the mean size) in rev-vdW-DF2, 0.49 (43%) in r²SCAN+rVV10, 0.33 (29%) in optB88-vdW and 0.29 (25%) in RPBE. In rev-vdW-DF2, all of them were too strong. RPBE's error is mostly that of NH₃ and two alkanes, which it binds too weakly or not at all. In rev-vdW-DF2, 7 differences between them of over 0.2 eV (0.61 on average) were 25% off, and 100% had the right sign. So rev-vdW-DF2 missed our pass mark (0.2 eV and 25%, with differences under 50% off and 85% right in sign). Trends between faces are barely tested. No measured case had a halogen, a precursor or a large ligand, or was on Mo or a compound.", "That check is of clean faces. Among spectators only two values were checked, water's binding among O on Ru and CO's barrier to burning among O on Rh (with 0.44 of a layer, against the measured 0.5), and the mean absolute error was 0.18 eV (20% of the mean size) in rev-vdW-DF2, 0.33 (37%) in r²SCAN+rVV10, 0.18 (21%) in optB88-vdW and 0.27 (30%) in RPBE. These are too few for a pass.", "A lower arrangement may exist. A fragment that is no step's reactant has seldom had such a start.", "Of 161 random states and tops on covered faces, a search twice as long from another seed found one lower by over 0.1 eV for 29 (18%), by 1.12 eV at most, and only a higher one for 25. It found one for 1 of the 2 that had none.", "In 14 random cases with no spin in the narrower cells, VASP's r²SCAN+rVV10 gave the saddles' heights over their two ends within 0.008 eV of this program's on average (1.0% of their mean size), and 0.04 eV at worst."], "search": "The learned potential PET-MAD relaxed 56 starts, and then 32 changes to the lowest. Another learned potential relaxed the lowest again. DFT relaxed 3 of the proposed structures.", "reaction": "0.5 H2(g) → H*", "its_energy_eV": {"covered": {"rev-vdW-DF2": -0.17, "r²SCAN+rVV10": -0.15, "optB88-vdW": -0.23, "RPBE": 0.0, "range": "0.23 eV, 167% of their mean size (0.08 eV without RPBE)", "signs": "too near zero to tell"}, "clean": {"rev-vdW-DF2": -0.09, "r²SCAN+rVV10": -0.07, "optB88-vdW": -0.14, "RPBE": -0.03}}, "rise_from_the_clean_face_eV": {"rev-vdW-DF2": -0.08, "r²SCAN+rVV10": -0.08, "optB88-vdW": -0.09, "RPBE": 0.03, "range": "0.12 eV, of values near zero (0.01 eV without RPBE)", "signs": "too near zero to tell"}, "in_rev-vdW-DF2": {"bonded": "H to 2 Al", "bonded_on_the_clean_face": "H to 1 Al", "bonds_to_the_slab_Å": {"H1–Al(s)": [1.72, 1.72]}, "bader_charge_e": -0.85, "work_function_eV": {"the_layer_alone": 4.59, "with_it": 4.66}, "wavenumbers_cm-1": "447 677 1705", "to_the_nearest_spectators_Å": ["H1–C(l) 2.81", "H1–C(l) 2.85", "H1–C(l) 3.12"], "structure_Å": "H1 0.00 0.00 -0.07; Al(s) 1.05 -1.36 0.02; Al(s) -1.37 1.04 0.02; C(l) -1.77 0.81 1.95; C(l) 0.96 -1.73 1.98; C(l) 1.53 1.84 1.93"}, "run_times": ["a search for a fragment's layers with the learned potential PET-MAD (168 atoms): 4,429 s on 16 vCPUs (AMD EPYC).", "anneals by molecular dynamics, and relaxations with a learned potential, and not DFT (136 atoms): 114 s on one shared H100.", "relaxations with a learned potential, and not DFT, 2 runs (136 to 137 atoms): 1 to 2 s each on one shared H100.", "rev-vdW-DF2 relaxation of a slab in our DFT code, 8 runs (136 to 137 atoms): 111 to 645 s each on 16 vCPUs (AMD EPYC, Intel Xeon).", "rev-vdW-DF2 single point on a slab in our DFT code, with a search for lower electronic states, 3 runs (136 to 137 atoms): 143 to 631 s each on 16 vCPUs (AMD EPYC, Intel Xeon).", "a search for a fragment's poses with the learned potential PET-MAD (89 atoms): 40 s on 16 vCPUs (AMD EPYC).", "a search for a fragment's poses among spectators with the learned potential PET-MAD (137 atoms): 441 s on 16 vCPUs (AMD EPYC).", "r²SCAN+rVV10 single point on a slab in our DFT code, with a search for lower electronic states, 2 runs (136 to 137 atoms): 142 to 159 s each on 16 vCPUs (AMD EPYC).", "optB88-vdW single point on a slab in our DFT code, with a search for lower electronic states, 2 runs (136 to 137 atoms): 38 to 47 s each on 16 vCPUs (AMD EPYC).", "RPBE single point on a slab in our DFT code, with a search for lower electronic states, 2 runs (136 to 137 atoms): 41 to 124 s each on 16 vCPUs (AMD EPYC, Intel Xeon).", "rev-vdW-DF2 force constants of an adsorbate by finite differences in our DFT code (137 atoms): 303 s on 16 vCPUs (Intel Xeon)."]}